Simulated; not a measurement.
{"series": "ZnO with 12 X on cation sites, in a cell of 48 formula units, as a film at -2% strain", "what_changes": "the element X", "about": "These values are gathered from the members' own records, and the series may have further members that aren't given here. A pair of members is compared in the methods that have both. The methods disagree on it if two put it in opposite orders, each by more than any stated margin, and it's otherwise too close to tell if one is within that margin. Signs are counted likewise. A percentage is null where the mean size is within the margin. Agreement between methods doesn't show that they're right.", "quantities": [{"quantity": "the wurtzite phase's gap, in eV", "methods_and_checks": ["DFT, from structures that the learned potential PET-MAD proposed. Each semilocal functional has its own relaxations, and any other method is a single point on those of r²SCAN+rVV10. A film is a bulk cell, strained from its own composition's stress-free wurtzite phase. The gap counts a defect's level. The nearest checks against measurements follow. The HSE06 gap, against AlScN, AlBN, AlYN and ZnMgO films: 12% off on 13 values (mark 10%); the changes are 39% off; 7 of 8 go the right way. This missed our marks."], "members": [{"member": "Be", "r²SCAN+rVV10": 2.08, "r²SCAN": 2.1, "PBEsol": 1.54, "LDA": 1.68, "HSE06": 3.42}, {"member": "Ca", "r²SCAN+rVV10": 1.88, "r²SCAN": 1.92, "PBEsol": 1.42, "LDA": 1.5, "HSE06": 3.18}, {"member": "Cd", "r²SCAN+rVV10": 0.72, "r²SCAN": 0.77, "PBEsol": 0.27, "LDA": 0.31, "HSE06": 1.97}], "agreement": {"margin": 0.03, "all methods": {"on_each_member's_sign": {"agree": 3, "disagree": 0}, "on_each_pair's_order": {"agree": 3, "disagree": 0}}, "r²SCAN against r²SCAN+rVV10": {"on_each_member's_sign": {"agree": 3, "disagree": 0}, "on_each_pair's_order": {"agree": 3, "disagree": 0}, "mean_difference": 0.0367, "mean_absolute_difference_as_percent_of_the_mean_size": 2.4, "mean_absolute_difference_in_changes_between_members_as_percent_of_their_mean_size": 2.2}, "PBEsol against r²SCAN+rVV10": {"on_each_member's_sign": {"agree": 3, "disagree": 0}, "on_each_pair's_order": {"agree": 3, "disagree": 0}, "mean_difference": -0.483, "mean_absolute_difference_as_percent_of_the_mean_size": 31.0, "mean_absolute_difference_in_changes_between_members_as_percent_of_their_mean_size": 6.6}, "LDA against r²SCAN+rVV10": {"on_each_member's_sign": {"agree": 3, "disagree": 0}, "on_each_pair's_order": {"agree": 3, "disagree": 0}, "mean_difference": -0.397, "mean_absolute_difference_as_percent_of_the_mean_size": 25.4, "mean_absolute_difference_in_changes_between_members_as_percent_of_their_mean_size": 2.2}, "HSE06 against r²SCAN+rVV10": {"on_each_member's_sign": {"agree": 3, "disagree": 0}, "on_each_pair's_order": {"agree": 3, "disagree": 0}, "mean_difference": 1.3, "mean_absolute_difference_as_percent_of_the_mean_size": 83.1, "mean_absolute_difference_in_changes_between_members_as_percent_of_their_mean_size": 6.6}}}, {"quantity": "the barrier to uniform reversal by the layered hexagonal structure, in meV per formula unit", "methods_and_checks": ["DFT, from structures that the learned potential PET-MAD proposed. Each semilocal functional has its own relaxations, and any other method is a single point on those of r²SCAN+rVV10. A film is a bulk cell, strained from its own composition's stress-free wurtzite phase. A barrier is its top over the starting state, so it leaves out the larger climb from any lower structure on the way. Barriers have no measured values. The nearest checks against measurements follow, for r²SCAN+rVV10. The steepest slope of a uniform reversal's energy against its polarisation, in stress-free cells, against alloy films' coercive fields: 4.0 times as large on 9 values (mark 50%). This missed our marks. In clamped AlScN it's 6 times. Films switch by nuclei and moving walls. That slope's relative changes, against those of coercive fields: the changes are 39% off; 12 of 14 go the right way. This met our marks."], "members": [{"member": "Be", "r²SCAN+rVV10": 292.4, "r²SCAN": 273.1, "PBEsol": 275.9, "LDA": 312.2, "HSE06": 264.1}, {"member": "Ca", "r²SCAN+rVV10": 177.3, "r²SCAN": 220.1, "PBEsol": 221.0, "LDA": 206.7, "HSE06": 278.5}, {"member": "Cd", "r²SCAN+rVV10": 249.6, "r²SCAN": 298.3, "PBEsol": 301.4, "LDA": 297.7, "HSE06": 364.6}], "agreement": {"margin": 2.0, "all methods": {"on_each_member's_sign": {"agree": 3, "disagree": 0}, "on_each_pair's_order": {"agree": 1, "disagree": 2}}, "r²SCAN against r²SCAN+rVV10": {"on_each_member's_sign": {"agree": 3, "disagree": 0}, "on_each_pair's_order": {"agree": 2, "disagree": 1}, "mean_difference": 24.1, "mean_absolute_difference_as_percent_of_the_mean_size": 15.4, "mean_absolute_difference_in_changes_between_members_as_percent_of_their_mean_size": 59.1}, "PBEsol against r²SCAN+rVV10": {"on_each_member's_sign": {"agree": 3, "disagree": 0}, "on_each_pair's_order": {"agree": 2, "disagree": 1}, "mean_difference": 26.3, "mean_absolute_difference_as_percent_of_the_mean_size": 15.6, "mean_absolute_difference_in_changes_between_members_as_percent_of_their_mean_size": 59.3}, "LDA against r²SCAN+rVV10": {"on_each_member's_sign": {"agree": 3, "disagree": 0}, "on_each_pair's_order": {"agree": 3, "disagree": 0}, "mean_difference": 32.4, "mean_absolute_difference_as_percent_of_the_mean_size": 13.5, "mean_absolute_difference_in_changes_between_members_as_percent_of_their_mean_size": 24.6}, "HSE06 against r²SCAN+rVV10": {"on_each_member's_sign": {"agree": 3, "disagree": 0}, "on_each_pair's_order": {"agree": 1, "disagree": 2}, "mean_difference": 62.6, "mean_absolute_difference_as_percent_of_the_mean_size": 34.0, "mean_absolute_difference_in_changes_between_members_as_percent_of_their_mean_size": 124.5}}}, {"quantity": "the barrier on the lowest free path found, in meV per formula unit", "methods_and_checks": ["DFT, from structures that the learned potential PET-MAD proposed. Each semilocal functional has its own relaxations, and any other method is a single point on those of r²SCAN+rVV10. A film is a bulk cell, strained from its own composition's stress-free wurtzite phase. A barrier is its top over the starting state, so it leaves out the larger climb from any lower structure on the way. On a free path the rows of atoms needn't reverse in step, so its barrier depends on the cell's size. The main method is r²SCAN+rVV10. The other methods have only the saddle that is highest in the main one. Barriers have no measured values. The nearest checks against measurements follow, for r²SCAN+rVV10. The steepest slope of a uniform reversal's energy against its polarisation, in stress-free cells, against alloy films' coercive fields: 4.0 times as large on 9 values (mark 50%). This missed our marks. In clamped AlScN it's 6 times. Films switch by nuclei and moving walls. That slope's relative changes, against those of coercive fields: the changes are 39% off; 12 of 14 go the right way. This met our marks."], "members": [{"member": "Be", "r²SCAN+rVV10": 54.9, "r²SCAN": 49.3, "PBEsol": 48.2, "LDA": 57.1, "HSE06": 40.1}, {"member": "Ca", "r²SCAN+rVV10": 49.6, "r²SCAN": 44.8, "PBEsol": 44.5, "LDA": 50.6, "HSE06": 41.4}, {"member": "Cd", "r²SCAN+rVV10": 70.6, "r²SCAN": 63.6, "PBEsol": 60.9, "LDA": 69.5, "HSE06": 58.4}], "agreement": {"margin": 2.0, "all methods": {"on_each_member's_sign": {"agree": 3, "disagree": 0}, "on_each_pair's_order": {"agree": 2, "disagree": 0, "too_close_to_tell": 1}}, "r²SCAN against r²SCAN+rVV10": {"on_each_member's_sign": {"agree": 3, "disagree": 0}, "on_each_pair's_order": {"agree": 3, "disagree": 0}, "mean_difference": -5.8, "mean_absolute_difference_as_percent_of_the_mean_size": 9.9, "mean_absolute_difference_in_changes_between_members_as_percent_of_their_mean_size": 10.5}, "PBEsol against r²SCAN+rVV10": {"on_each_member's_sign": {"agree": 3, "disagree": 0}, "on_each_pair's_order": {"agree": 3, "disagree": 0}, "mean_difference": -7.17, "mean_absolute_difference_as_percent_of_the_mean_size": 12.3, "mean_absolute_difference_in_changes_between_members_as_percent_of_their_mean_size": 21.9}, "LDA against r²SCAN+rVV10": {"on_each_member's_sign": {"agree": 3, "disagree": 0}, "on_each_pair's_order": {"agree": 3, "disagree": 0}, "mean_difference": 0.7, "mean_absolute_difference_as_percent_of_the_mean_size": 2.5, "mean_absolute_difference_in_changes_between_members_as_percent_of_their_mean_size": 15.7}, "HSE06 against r²SCAN+rVV10": {"on_each_member's_sign": {"agree": 3, "disagree": 0}, "on_each_pair's_order": {"agree": 2, "disagree": 0, "too_close_to_tell": 1}, "mean_difference": -11.7, "mean_absolute_difference_as_percent_of_the_mean_size": 20.1, "mean_absolute_difference_in_changes_between_members_as_percent_of_their_mean_size": 31.4}}}, {"quantity": "the polarisation that reverses by the layered hexagonal structure, in μC/cm²", "methods_and_checks": ["DFT, from structures that the learned potential PET-MAD proposed. Each semilocal functional has its own relaxations, and any other method is a single point on those of r²SCAN+rVV10. A film is a bulk cell, strained from its own composition's stress-free wurtzite phase. The nearest checks against measurements follow, for r²SCAN+rVV10. The polarisation, against the remanent one of AlScN, AlBN, AlYN, AlGdN, GaScN and ZnMgO films: 7% off on 15 values (mark 10%); the changes are 37% off; 6 of 6 go the right way. This met our marks."], "members": [{"member": "Be", "r²SCAN+rVV10": 100.9, "r²SCAN": 99.0, "PBEsol": 100.9, "LDA": 104.0}, {"member": "Ca", "r²SCAN+rVV10": 80.5, "r²SCAN": 80.5, "PBEsol": 82.0, "LDA": 84.0}, {"member": "Cd", "r²SCAN+rVV10": 88.5, "r²SCAN": 87.6, "LDA": 91.5}], "agreement": {"margin": 0.3, "all methods": {"on_each_member's_sign": {"agree": 3, "disagree": 0}, "on_each_pair's_order": {"agree": 3, "disagree": 0}}, "r²SCAN against r²SCAN+rVV10": {"on_each_member's_sign": {"agree": 3, "disagree": 0}, "on_each_pair's_order": {"agree": 3, "disagree": 0}, "mean_difference": -0.933, "mean_absolute_difference_as_percent_of_the_mean_size": 1.0, "mean_absolute_difference_in_changes_between_members_as_percent_of_their_mean_size": 9.3}, "LDA against r²SCAN+rVV10": {"on_each_member's_sign": {"agree": 3, "disagree": 0}, "on_each_pair's_order": {"agree": 3, "disagree": 0}, "mean_difference": 3.2, "mean_absolute_difference_as_percent_of_the_mean_size": 3.6, "mean_absolute_difference_in_changes_between_members_as_percent_of_their_mean_size": 2.5}, "PBEsol against r²SCAN+rVV10": {"on_each_member's_sign": {"agree": 2, "disagree": 0}, "on_each_pair's_order": {"agree": 1, "disagree": 0}, "mean_difference": 0.75, "mean_absolute_difference_as_percent_of_the_mean_size": 0.8, "mean_absolute_difference_in_changes_between_members_as_percent_of_their_mean_size": 7.4}}}]}